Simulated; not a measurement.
{"what": "The least recoil energy that knocks WO off a surface, as in sputtering and in the ion step of plasma atomic layer etching", "surface": "bare W(110), then modified (added O: 6 in the cell, or 7.1 per nm²)", "kick": "It's given to the group WO, led by its W, with ligands that it shared with its neighbours, along the outward normal. All its atoms get the same velocity, whereas a real collision usually hits one. Of a recoil of the W alone, only 92% would be the motion of the group as a whole, so its threshold could be quite different.", "series": "Other records change the material, its ending, the modifier, its coverage, the kicked atoms or the angle.", "method": "Born–Oppenheimer molecular dynamics in plane-wave PAW DFT, with r²SCAN in VASP, a cutoff of 400 eV and no dipole correction. It has a shifted 2×2 mesh, Gaussian smearing of 0.2 eV, whose free energy it follows, and the PAW files O and W.", "search": "The kicked atoms are given one common velocity, and the rest start still, at 0 K. Velocity Verlet moves them on VASP's forces, with no thermostat and a time step that keeps each move under about 0.1 Å. As bonds stretch, the electrons are solved again from spin-polarised starts, and a lower state is taken. A trial near the threshold then goes back to about where that state became the lower. The energy that it still gains is added to the outward motion of the kicked atoms and their ligands. A trial ends once the leading atom has turned back, or has come clear, with whatever it carries, by 2.5 Å more than the covalent radii's sum and at least 4 Å, or by 0.8 Å less once it's over the whole slab and pulled by under 0.2 eV/Å. One that does neither in 1.6 ps or 700 steps, or that nears the slab's next image, counts as not leaving. One that is clear counts as leaving if it has energy to spare. That is its kinetic energy along the normal, less the binding that remains and the numerical drift of the total energy, of which a hot molecule, or one with atoms that weren't kicked, is charged only its rise's share. The binding comes from the slab and the fragment calculated apart, each neutral and as it stands. Kicks are tried until one that takes it off and one that doesn't lie within 6%. That assumes that a stronger kick never does less, which can fail where the atom runs into others or can take them with it. Where that seemed likely, a weaker kick was tried too.", "limits": "This is one site and one direction, and counts only the first flight. What leaves is taken to be neutral, and the electrons stay in their lowest state that was found. Their total spin is free to change, which a real flight may be too quick for, and would then cost more. There are no vibrations, which would spread the threshold, and no spin–orbit coupling, which would lower it for a heavy open-shell atom. It isn't the ion energy at which sputtering begins, since an ion passes on only part of its energy, and that has to be turned outwards.", "check_against_measurements": "Three thresholds in r²SCAN were checked against electron-beam damage. A threshold's largest part is the energy to free an atom, which was checked by 24 elements' cohesive energies, without zero-point or spin–orbit terms. In r²SCAN those are a mean of 0.36 eV (6%) off, and the differences between elements 0.51 eV (25%), of which 94% have the right sign. The three thresholds meet the marks that were set beforehand, but those differences miss theirs, of 20%, so a comparison between elemental solids is rough. W's own cohesive energy is 8.06 eV, 9.4% under the measured one (Kittel, 2005). Its bonds to other elements weren't checked.", "slab": "W₆₀O₆, over 85 Å². The slab was cut from the bulk crystal, with 5 atomic layers. The lowest 2 are held at the bulk's places. The modified layer is the lowest, in r²SCAN+rVV10 in our DFT code, of those that learned potentials proposed after 11,286 trial structures. A plasma leaves a layer that is less ordered, and often thicker. Its lattice is r²SCAN+rVV10's, from our DFT code. Its free atoms were relaxed in r²SCAN in VASP, to a largest force of 0.03 eV/Å.", "threshold_in_r²SCAN": {"eV": 12.9, "between_eV": [12.56, 13.25], "found": "as the middle of those two kicks, to within 2.7%", "the_W_leaves_just_above_it_as": "W"}, "the_kicked_atoms": {"about": "In r²SCAN, before the kick. Bonds are judged by distance, up to 1.25 times the covalent radii's sum, but none is counted between a compound's cations, and only one for an H on a non-metal. Bader's charges scatter by about 0.1 e between like atoms.", "kicked_mass_Da": 199.8, "depth_of_the_W_under_the_highest_atom_Å": 1.15, "bonds_to_the_rest_Å": {"W–W": [2.61, 2.7, 2.74, 2.74, 2.76, 2.87, 3.12, 3.15, 3.18, 3.19], "W–O": [2.07], "O–W": [2.05, 2.07]}, "bonds_within_the_group_Å": {"W–O": [2.05]}, "in_the_way": "Going straight, a kicked W would pass 1.72 Å from O 62. They're 2.07 Å apart at rest, and their covalent radii sum to 2.28. So it probably has to squeeze past, and the threshold may not be a measure of its bonds alone.", "Bader_charges_e": {"the_kicked_W": 0.57, "the_whole_group": -0.47, "mean_of_the_atoms_that_hold_it": {"O": -1.04, "W": 0.27}}}, "frozen_removal_energy": {"about": "The energy to take the kicked atoms far away with every atom frozen, theirs and the slab's, as single points on the r²SCAN structure. The slab and the free atoms are each neutral, and each the lowest that a few starting spins led to. The other methods start from r²SCAN's electronic states, and only rVV10 has long-range dispersion. Nothing relaxes, so it's more than a desorption energy.", "eV": {"r²SCAN": 13.41, "r²SCAN+rVV10": 13.91, "PBEsol": 14.34, "RPBE": 11.66}, "the_methods": "agree that it costs energy", "spread_eV": 2.68, "spread_%_of_r²SCAN's": 20.0, "moments_in_r²SCAN_μB": {"free WO": 4, "the slab that is left": 0.11}}, "trials_in_r²SCAN": [{"kick_eV": 10.68, "outcome": "the W turned back", "after_fs": 230, "steps_calculated": 78, "highest_rise_of_the_group's_centre_Å": 2.85, "gained_by_changes_of_spin_state_eV": 0.04, "drift_of_the_total_energy_%_of_the_kick": 0.2}, {"kick_eV": 12.56, "outcome": "the W turned back", "kicked_atoms_that_the_W_left_behind": ["O"], "after_fs": 435, "steps_calculated": 147, "highest_rise_of_the_group's_centre_Å": 3.85, "gained_by_changes_of_spin_state_eV": 0.03, "drift_of_the_total_energy_%_of_the_kick": 0.2}, {"kick_eV": 13.25, "outcome": "W leaves", "kicked_atoms_that_the_W_left_behind": ["O"], "after_fs": 332, "steps_calculated": 113, "highest_rise_of_the_group's_centre_Å": 5.01, "kinetic_energy_along_the_normal_eV": 0.43, "binding_that_remains_eV": 0.2, "spare_eV": 0.18, "gained_by_changes_of_spin_state_eV": 0.02, "drift_of_the_total_energy_%_of_the_kick": 0.4}, {"kick_eV": 14.69, "outcome": "W leaves", "kicked_atoms_that_the_W_left_behind": ["O"], "after_fs": 233, "steps_calculated": 81, "highest_rise_of_the_group's_centre_Å": 4.8, "kinetic_energy_along_the_normal_eV": 1.24, "binding_that_remains_eV": 0.18, "spare_eV": 1.03, "gained_by_changes_of_spin_state_eV": 0.01, "drift_of_the_total_energy_%_of_the_kick": 0.2}, {"kick_eV": 15.94, "outcome": "W leaves", "kicked_atoms_that_the_W_left_behind": ["O"], "after_fs": 216, "steps_calculated": 79, "highest_rise_of_the_group's_centre_Å": 5.02, "kinetic_energy_along_the_normal_eV": 2.03, "binding_that_remains_eV": 0.23, "spare_eV": 1.77, "gained_by_changes_of_spin_state_eV": 0.03, "drift_of_the_total_energy_%_of_the_kick": 0.2}, {"kick_eV": 19.07, "outcome": "WO leaves", "after_fs": 199, "steps_calculated": 104, "highest_rise_of_the_group's_centre_Å": 5.43, "kinetic_energy_along_the_normal_eV": 4.35, "binding_that_remains_eV": 0.15, "spare_eV": 4.18, "drift_of_the_total_energy_%_of_the_kick": 0.2}], "the_slowest_flight_that_left": {"about": "In r²SCAN, after the kick of 13.25 eV. The rise, the kinetic energy and the pull are along the normal, for the centre of mass of the kicked atoms with any ligands that hung on them, less any that have broken away. Their moment is that within the PAW spheres, which hold only part of it.", "columns": ["fs", "rise_Å", "kinetic_energy_eV", "the_cell's_potential_energy_eV", "pull_back_eV_per_Å", "moment_μB"], "rows": [[15.5, 0.54, 10.99, 1.92, 6.18, 0.0], [32.12, 1.04, 8.41, 3.99, 3.85, 0.0], [50.05, 1.52, 6.66, 5.17, 4.13, 1.48], [71.05, 2.01, 4.77, 6.59, 2.34, 2.33], [98.04, 2.55, 3.26, 8.63, 4.33, 2.87], [131.04, 3.03, 1.5, 10.17, 1.28, 4.12], [179.04, 3.52, 0.75, 11.33, -0.05, 4.37], [245.04, 4.0, 0.53, 11.56, -2.67, 4.51], [290.04, 4.72, 0.48, 11.58, 0.18, 4.52], [332.04, 5.01, 0.43, 11.32, 0.13, 4.52]], "hardest_pull_eV_per_Å": 6.18, "at_a_rise_of_Å": 0.54, "as_W_comes_clear": {"angle_from_the_normal_deg": 31, "kinetic_energy_of_its_sideways_motion_eV": 0.16, "kinetic_energy_of_the_slab_eV": 1.4, "largest_move_of_an_atom_of_the_slab_Å": 0.52}}, "tests_of_the_method": {"The frozen removal energy in r²SCAN on a shifted 4×4 mesh": {"eV": 13.59, "difference_eV": 0.18, "difference_%": 1.3}}, "structure": {"about": "In Å, with atoms counted from 0.", "cell": [[10.485, 0.0, 0.0], [-3.813, 8.088, 0.0], [0.0, 0.0, 24.1]], "symbols": ["W", "W", "W", "W", "W", "W", "W", "W", "W", "W", "W", "W", "W", "W", "W", "W", "W", "W", "W", "W", "W", "W", "W", "W", "W", "W", "W", "W", "W", "W", "W", "W", "W", "W", "W", "W", "W", "W", "W", "W", "W", "W", "W", "W", "W", "W", "W", "W", "W", "W", "W", "W", "W", "W", "W", "W", "W", "W", "W", "W", "O", "O", "O", "O", "O", "O"], "positions": [[-0.477, 4.718, 2.0], [0.0, 7.414, 2.0], [1.43, 0.674, 2.0], [1.906, 3.37, 2.0], [2.383, 6.066, 2.0], [4.289, 2.022, 2.0], [4.766, 4.718, 2.0], [5.242, 7.414, 2.0], [6.672, 0.674, 2.0], [7.149, 3.37, 2.0], [-2.86, 6.066, 2.0], [-0.953, 2.022, 2.0], [0.953, 5.392, 4.235], [5.242, 0.0, 4.235], [2.86, 1.348, 4.235], [3.336, 4.044, 4.235], [3.813, 6.74, 4.235], [5.719, 2.696, 4.235], [6.196, 5.392, 4.235], [0.0, 0.0, 4.235], [8.102, 1.348, 4.235], [-1.906, 4.044, 4.235], [-1.43, 6.74, 4.235], [0.477, 2.696, 4.235], [2.388, 6.076, 6.473], [6.677, 0.684, 6.473], [4.295, 2.014, 6.468], [4.772, 4.71, 6.468], [5.248, 7.406, 6.468], [7.154, 3.38, 6.473], [-2.854, 6.076, 6.473], [1.435, 0.684, 6.473], [-0.947, 2.014, 6.468], [-0.471, 4.71, 6.468], [0.006, 7.406, 6.468], [1.911, 3.38, 6.473], [3.82, 6.717, 8.686], [8.109, 1.325, 8.686], [5.72, 2.678, 8.728], [6.197, 5.374, 8.728], [0.001, -0.018, 8.728], [-1.899, 4.021, 8.686], [-1.422, 6.717, 8.686], [2.867, 1.325, 8.686], [0.478, 2.678, 8.728], [0.954, 5.374, 8.728], [5.244, -0.018, 8.728], [3.343, 4.021, 8.686], [5.242, 7.457, 10.93], [-0.953, 2.066, 10.93], [7.203, 3.252, 10.883], [-2.806, 5.948, 10.883], [1.484, 0.556, 10.883], [-0.477, 4.761, 10.93], [0.0, 7.458, 10.93], [4.289, 2.066, 10.93], [1.96, 3.252, 10.883], [2.437, 5.948, 10.883], [6.726, 0.556, 10.883], [4.766, 4.762, 10.929], [5.534, 3.251, 12.076], [0.291, 3.251, 12.076], [6.487, 8.643, 12.076], [6.01, 5.947, 12.076], [5.057, 0.555, 12.076], [0.768, 5.947, 12.076]], "held_atoms": [0, 1, 2, 3, 4, 5, 6, 7, 8, 9, 10, 11, 12, 13, 14, 15, 16, 17, 18, 19, 20, 21, 22, 23], "kicked_atoms": [48, 63], "direction_of_the_kick": [0, 0, 1], "moves_of_over_0.2_Å_by_the_end_of_the_trial_at_13.25_eV": {"W 48": [0.8, 0.36, 5.01], "W 51": [-0.18, 0.08, 0.05], "O 60": [-0.31, -0.02, 0.11], "O 62": [0.23, 0.19, 0.06], "O 63": [0.21, -0.45, 0.15]}}, "run_times": ["r²SCAN relaxation in VASP (66 atoms): 1,039 s on 32 vCPUs (AMD EPYC).", "single point in VASP (r²SCAN), 8 runs (64 to 66 atoms): 324 to 1,115 s each on 32 vCPUs (AMD EPYC, Intel Xeon).", "single points of a free atom or molecule in VASP, in several spin states (r²SCAN), 3 runs (1 to 2 atoms): 185 to 588 s each on 16 vCPUs (AMD EPYC, Intel Xeon).", "a leg of a r²SCAN trajectory in VASP, 16 runs (66 atoms): 3,588 to 9,299 s each on 32 vCPUs (AMD EPYC, Intel Xeon).", "single points in VASP (r²SCAN, r²SCAN+rVV10, PBEsol, RPBE), 2 runs (64 to 66 atoms): 210 to 350 s each on 32 vCPUs (AMD EPYC).", "single points of a free atom or molecule in VASP, in several spin states (r²SCAN, r²SCAN+rVV10, PBEsol, RPBE) (2 atoms): 388 s on 16 vCPUs (AMD EPYC).", "r²SCAN single point in VASP, with Bader's charges by critic2 (66 atoms): 303 s on 32 vCPUs (AMD EPYC)."]}